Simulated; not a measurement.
{"formula": "BaCaGa", "space_group": "P4/nmm", "property": "orbital make-up of the electronic states", "method": {"name": "r²SCAN, with Löwdin's projections of the states", "program": "our DFT code", "known_error": "In our tests on 61 crystals, our DFT code and VASP agreed within 0.05 eV on a centre and 1 point on a share nine times in ten, but another choice of orbitals often changes a share by 10 to 60% of itself, and typically moves a centre by 0.1 eV, or by 0.3 for an early metal's d and 0.7 for a metal's p."}, "notes": ["Our DFT code projects the states on free atoms' orbitals, made orthogonal by Löwdin's method, and our own script averages over energy, so counts and shares are approximate.", "A shell's centre is the mean energy of the middle 80% of its filled states, over all its element's atoms, and its marks are the means around their 10% and 90% points. Its count includes its share of the bonds, so a formally empty shell has one too.", "Energies are from the Fermi level, and states are counted down to −17 eV. A shell may have gaps between its marks, so its centre is a mean and needn't be a level. Weight in a distant band can pull a mark far out, and the centre too.", "Densities of states are of both spins, and are converged to about 5%, except beside narrow peaks and in dips. Those at the Fermi level are averaged over about 0.1 eV, so beside a steep edge they take in its tail.", "The rest of the states lies in shells that aren't named, such as most elements' outer s, or in no orbital, as between the atoms. Most metals' empty p shells aren't projected on, so their neighbours' counts and shares take in part of that weight.", "The empty d shells of Ba and Ca are projected on for the shares, and not for the counts.", "The d shells of Ba and Ca are wide enough to take in part of the neighbours' states, so their weight at the Fermi level can be too high.", "These states are calculated without spin–orbit coupling, which would split Ba 5p."], "caution": "The crystal's structure or ground state is in some doubt; see the notes after the results.", "values": {"filled_shells": {"Ba 5p": {"electrons_per_atom": 6.0, "centre_eV": -14.21, "lower_mark_eV": -14.5, "upper_mark_eV": -14.1}, "Ga 4s": {"electrons_per_atom": 1.7, "centre_eV": -5.51, "lower_mark_eV": -6.0, "upper_mark_eV": -4.1}, "Ga 4p": {"electrons_per_atom": 3.4, "centre_eV": -0.81, "lower_mark_eV": -1.8, "upper_mark_eV": -0.2}}, "states_at_the_fermi_level_per_eV_per_atom": 1.05, "mean_states_per_eV_per_atom_in_ranges_from_the_fermi_level": {"−1.5 to 0 eV": 0.84, "−0.3 to 0 eV": 0.97, "0 to 0.3 eV": 0.89, "0 to 1.5 eV": 0.74}, "shares_at_the_fermi_level_percent": {"Ga 4p": 52, "Ba 5d": 26, "Ca 3d": 16, "the rest": 6}, "states_at_the_fermi_level_per_eV_per_atom_of_its_element": {"Ba 5d": 0.83, "Ca 3d": 0.5, "Ga 4s": 0.007, "Ga 4p": 1.62}}, "structure": {"origin_choice": 2, "cell": {"a": 5.141, "c": 8.324}, "sites": [["Ba", "2c", 0.25, 0.25, 0.3666], ["Ca", "2a", 0.75, 0.25, 0], ["Ga", "2c", 0.25, 0.25, 0.7782]], "relaxed_in": "r²SCAN", "starting_structure": "a calculated one from the Alexandria database"}, "ground_state": {"method": "r²SCAN", "program": "our DFT code", "energy_above_hull_meV_per_atom": 31, "magnetic_order": "ferromagnetic"}, "notes_on_the_results": {"notes": ["Within 1.5 eV of the Fermi level the density of states, per eV and atom and averaged over about 0.1 eV, is highest (1.63) at −0.40 eV. It stays above half of that from −0.72 to +0.18 eV. Within 1.5 eV of the Fermi level it is lowest (0.18) at +0.55 eV.", "The remaining notes are on the crystal's structure and ground state.", "DFT often gives a metal weak moments that the real one lacks, so this one's may not be real."]}, "run_times": {"this_property": ["Our DFT code, r²SCAN single point with density of states, 2 runs (6 atoms, 245 k-points, 1,352-point k-mesh for the density of states, spin-polarised): 37 to 41 s each on 16 vCPUs (Intel Xeon).", "Of these, the runs added for the analysis of the shells (methods run: r²SCAN) used 11 vCPU-minutes.", "Of these, the runs added for the analysis of the Fermi level (methods run: r²SCAN) used 9.9 vCPU-minutes.", "A calculation may also rest on runs that weren't added for it."]}}